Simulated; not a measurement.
{"formula": "Fe2HBr6", "space_group": "P-1", "property": "magnetic ordering temperature, exchange couplings and magnons", "method": {"name": "r²SCAN+U+rVV10 (U = 2.5 eV on Fe) fit to collinear orders' energies, with a classical Monte Carlo", "program": "The DFT code and UppASD 6.0.2", "known_error": "On oxides and fluorides with a U it was mostly too low, and came within a quarter of the measured ordering temperature for 7 of 9 in our first test but only 1 of 11 in a second, where it gave 0.1 to 2 times the measured one, and it was far too high for a ferromagnetic iodide."}, "notes": ["These values belong to the calculated collinear order, which may well not be the real one, and another order would have others.", "The couplings are from the energies of collinear orders, with the relaxed crystal held. 23 runs were made, in cells of up to 72 atoms. The k-meshes have 6 to 12 points.", "The magnons are from linear spin-wave theory without anisotropy.", "The Curie–Weiss temperature is much rougher than an ordering temperature, and can have the wrong sign where couplings compete.", "A coupling's neighbours are the number of such pairs that an atom of its first site has, on average.", "With a U the couplings and magnons may still be too strong. Classical spins order too low, which can hide that in the temperature.", "An element's sites are numbered as they come in the structure.", "The remaining notes are on the crystal's structure and ground state.", "In our tests on five chlorides and bromides, the gap in r²SCAN with a U was up to 1.5 eV too narrow.", "r²SCAN+U+rVV10 can choose the wrong magnetic order, or give one to a crystal that really has none.", "With a U, an order of the d orbitals can distort a crystal far more than it really does."], "caution": "Some of these results are doubtful; see the notes after them.", "values": {"neel_temperature_K": 32, "mean_field_temperature_K": 101, "curie_weiss_temperature_K": -120, "model_keeps_the_order": true, "magnon_bandwidth_meV": 12, "fastest_magnon_speed_km_per_s": 5.1, "slowest_magnon_speed_km_per_s": 1.6, "mean_spins_with_what_they_induce_μB": {"Fe1": 4.0, "Fe2": 5.0}, "chief_couplings": [{"pair": "Fe1–Fe2", "distance_Å": 3.89, "neighbours": 1, "spins": "opposed", "J_meV": -17.3}, {"pair": "Fe1–Fe2", "distance_Å": 3.89, "neighbours": 1, "spins": "opposed", "J_meV": -7.5}, {"pair": "Fe1–Fe2", "distance_Å": 6.03, "neighbours": 1, "spins": "parallel", "J_meV": -1.1}, {"pair": "Fe1–Fe2", "distance_Å": 6.29, "neighbours": 1, "spins": "opposed", "J_meV": -1.3}, {"pair": "Fe2–Fe2", "distance_Å": 4.75, "neighbours": 1, "spins": "opposed", "J_meV": -1.3}, {"pair": "Fe2–Fe2", "distance_Å": 5.99, "neighbours": 1, "spins": "opposed", "J_meV": -1.7}, {"pair": "Fe2–Fe2", "distance_Å": 6.33, "neighbours": 1, "spins": "opposed", "J_meV": -1.8}, {"pair": "Fe2–Fe2", "distance_Å": 6.72, "neighbours": 2, "spins": "parallel", "J_meV": -1.4}]}, "structure": {"cell": {"a": 6.718, "b": 8.725, "c": 8.884, "alpha": 84.85, "beta": 83.89, "gamma": 83.8}, "sites": [["Fe", "2i", 0.1882, 0.1292, 0.2844], ["Fe", "2i", 0.3077, 0.7203, 0.894], ["H", "2i", 0.2553, 0.7676, 0.2674], ["Br", "2i", 0.1318, 0.6354, 0.1244], ["Br", "2i", 0.1344, 0.9558, 0.7909], ["Br", "2i", 0.138, 0.293, 0.479], ["Br", "2i", 0.3585, 0.5434, 0.7165], ["Br", "2i", 0.3613, 0.8633, 0.3601], ["Br", "2i", 0.3758, 0.2097, 0.038]], "relaxed_in": "r²SCAN+U+rVV10 (U = 2.5 eV on Fe)", "starting_structure": "a calculated one from the Alexandria database"}, "ground_state": {"method": "r²SCAN+U+rVV10", "program": "dft", "energy_above_hull_meV_per_atom": 88, "magnetic_order": "antiferromagnetic", "kind_of_order_is_decided_in_this_method": false}, "notes_on_the_results": {"notes": ["They are fitted to E = −Σ J e·e over pairs of unit vectors, so a positive J favours parallel spins. There are 16 couplings, out to 7.9 Å, which take in those of longer bonds. Of the couplings, 8 are too small to tell from none, and taken as none. The fit has no separate term for one bond within that reach, at 7.86 Å, so its coupling is either missing or taken in by others. The fit misses the energies by 0.62 meV per spin, where those energies span 29 meV per spin. With only 7 of the couplings it misses by 1.1, so the others may be standing in for something else, and the results are rough.", "All of one atom's couplings add up to: Fe1 +25.0, Fe2 +27.1 meV. In such a sum each counts as positive where it favours this order. In the model, parallel spins lie 28 meV per spin above this order, with the structure held.", "In the model this order is stable against every small turn, so no spiral, canting or other order lies lower.", "With the same couplings, quantum spins that all had one S would have mean-field and Curie–Weiss temperatures (S + 1)/S times as large as these classical ones. But the model's moments differ in size, and if the real spins do too, no such factor holds.", "The remaining notes are on the crystal's structure and ground state.", "The crystal's relaxation began in space group C2/c with 18 atoms in the primitive cell, and didn't keep that symmetry.", "The magnetic order is undecided, since the lowest states are too close to rank with confidence.", "The gap depends on the order: in r²SCAN+U+rVV10 and on the same k-points, another state, with a net moment of 1.0 μB per formula unit, has a gap that is 0.07 eV narrower."]}, "run_times": {"this_property": ["r²SCAN+U+rVV10 single point, 23 runs (spin-polarised): from 21 s (36 atoms, 12 k-points) to 2.2 min (72 atoms, 6 k-points) on 16 vCPUs, summing to 23 min.", "UppASD, classical Heisenberg Monte Carlo temperature scan with the model's ground state and spin waves (8 spins and 26 couplings per cell, supercells of some thousands of spins): 26 s on 16 vCPUs (AMD EPYC).", "Together these used 6.2 vCPU-hours."]}}